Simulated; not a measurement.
{"formula": "AgSCl5", "space_group": "Imma", "property": "orbital make-up of the electronic states", "method": {"name": "r²SCAN+rVV10, with Löwdin's projections of the states", "program": "our DFT code", "known_error": "In our tests on 61 crystals, our DFT code and VASP agreed within 0.05 eV on a centre and 1 point on a share nine times in ten, but another choice of orbitals often changes a share by 10 to 60% of itself, and typically moves a centre by 0.1 eV, or by 0.3 for an early metal's d and 0.7 for a metal's p."}, "notes": ["Our DFT code projects the states on free atoms' orbitals, made orthogonal by Löwdin's method, and our own script averages over energy, so counts and shares are approximate.", "A shell's centre is the mean energy of the middle 80% of its filled states, over all its element's atoms, and its marks are the means around their 10% and 90% points. Its count includes its share of the bonds, so a formally empty shell has one too.", "Energies are from the valence-band top, and states are counted down to −12 eV, or −17 for S 3p and Cl 3p. A shell may have gaps between its marks, so its centre is a mean and needn't be a level. Weight in a distant band can pull a mark far out, and the centre too.", "The shares of the highest filled and the lowest empty state are means over any states that are degenerate with them. Those within 0.3 eV can differ, since a flatter band nearby can outweigh that state.", "The rest of the states lies in shells that aren't named, such as most elements' outer s, or in no orbital, as between the atoms. Most metals' empty p shells aren't projected on, so their neighbours' counts and shares take in part of that weight.", "The remaining notes are on the crystal's structure and ground state.", "r²SCAN+rVV10 puts Cu's and Ag's filled d levels too high, so such a compound's gap is typically 1 to 2 eV too narrow, and can close."], "values": {"filled_shells": {"Ag 4d": {"electrons_per_atom": 9.8, "centre_eV": -2.21, "lower_mark_eV": -3.7, "upper_mark_eV": -0.6}, "S 3p": {"electrons_per_atom": 3.2, "centre_eV": null, "lower_mark_eV": null, "upper_mark_eV": -2.2}, "Cl 3p": {"electrons_per_atom": 5.2, "centre_eV": -3.04, "lower_mark_eV": -6.2, "upper_mark_eV": -1.1}}, "shares_within_0.3_eV_of_the_valence_band_top_percent": {"Cl 3p": 49, "Ag 4d": 41, "S 3p": 5, "the rest": 5}, "shares_within_0.3_eV_of_the_conduction_band_bottom_percent": {"Cl 3p": 44, "S 3p": 41, "Ag 4d": 3, "the rest": 12}, "shares_of_the_highest_filled_state_percent": {"Cl 3p": 55, "Ag 4d": 40, "S 3p": 2, "the rest": 3}, "shares_of_the_lowest_empty_state_percent": {"S 3p": 45, "Cl 3p": 44, "the rest": 11}}, "structure": {"cell": {"a": 6.949, "b": 8.384, "c": 13.168}, "sites": [["Ag", "4c", 0.25, 0.25, 0.25], ["S", "4e", 0, 0.25, 0.6472], ["Cl", "4e", 0, 0.25, 0.1093], ["Cl", "8h", 0, 0.0296, 0.3371], ["Cl", "8i", 0.2279, 0.25, 0.552]], "relaxed_in": "r²SCAN+rVV10", "starting_structure": "a calculated one from the Alexandria database"}, "ground_state": {"method": "r²SCAN+rVV10", "program": "our DFT code", "energy_above_hull_meV_per_atom": 89, "magnetic_order": "none"}, "notes_on_the_results": {"notes": ["Part of S 3p lies far down, among the s bands, which pull its lower mark down to −12.1 eV, and can pull its centre too, which comes out at −6.62 eV, so neither is given as a value.", "The remaining notes are on the crystal's structure and ground state.", "Another structure of this formula, one built by analogy with a form of AuSCl₅, in space group P2_1/c, lies 23 meV per atom below the crystal."]}, "run_times": {"this_property": ["Our DFT code, r²SCAN+rVV10 single point with density of states (14 atoms, 4×4×4 k-mesh, 9×9×9 k-mesh for the density of states): 35 s on 16 vCPUs (Intel Xeon)."]}}